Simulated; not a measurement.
{"formula": "CsAgTcBr6", "space_group": "P312", "property": "band gap", "method": {"name": "HSE06, without phonons or spin–orbit coupling", "program": "dft", "known_error": "In our one test on a magnet of a 4d or 5d metal HSE06's gap was about 2 eV wider than the measured one, and in 44 magnetic insulators of 3d metals it missed by 0.7 eV on average."}, "notes": ["Whether the gap is direct is judged in the zone of the magnetic cell, which is twice as large as the crystal's primitive cell and folds its bands.", "The remaining notes are on the crystal's structure and ground state.", "r²SCAN+rVV10 can choose the wrong magnetic order, or give one to a crystal that really has none."], "values": {"band_gap_eV": 2.21, "gap_type": "direct", "least_direct_gap_eV": 2.21}, "structure": {"cell": {"a": 7, "c": 7.876}, "sites": [["Cs", "1a", 0, 0, 0], ["Ag", "1d", "1/3", "2/3", 0.5], ["Tc", "1f", "2/3", "1/3", 0.5], ["Br", "6l", 0.3805, 0.0344, 0.6861]], "relaxed_in": "r²SCAN+rVV10", "starting_structure": "a calculated one from the Alexandria database"}, "ground_state": {"method": "r²SCAN+rVV10", "program": "dft", "energy_above_hull_meV_per_atom": 90, "band_gap_eV": 1.25, "magnetic_order": "antiferromagnetic"}, "run_times": {"this_property": ["HSE06 single point with band energies (18 atoms, 12 k-points, bands at 7 k-points, spin-polarised): 76 s on 32 vCPUs (Intel Xeon)."]}}